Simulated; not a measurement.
{"formula": "Na2Ti(OH)6", "space_group": "R-3", "property": "effective masses", "method": {"name": "r²SCAN+rVV10 without spin–orbit coupling or phonons, as the bare bands' conductivity masses, averaged over each edge's carriers at 300 K", "program": "The DFT code and BoltzTraP2 26.3.1"}, "notes": ["A carrier's mass is the harmonic mean over directions.", "The distance to the next band is the least at one k-point, among the states within 0.1 eV of the edge.", "A density-of-states mass gives the effective density of states at 300 K, and can lie under the conductivity mass where a band isn't parabolic.", "Values are capped at 50 mₑ. A heavier mass is only rough, and the interpolation's noise can make it far too light.", "Coordinates of k are in the reciprocal axes of the conventional cell.", "The remaining notes are on the crystal's structure and ground state.", "In a wide-gap oxide of Ti, V, Nb, Ta, Mo or W, the gap in r²SCAN+rVV10 is typically 0 to 15% below the measured edge of absorption, by our tests."], "caution": "Some of these results are doubtful; see the notes after them.", "values": {"electron_mass_mₑ": "over 50", "electron_masses_by_direction_mₑ": {"in the ab plane": "over 50", "along c": "over 50"}, "electron_density_of_states_mass_mₑ": 27, "effective_density_of_conduction_states_at_300_K_per_cm3": 3.6e+21, "conduction_bottom_at": "zone-boundary point k = (0, 0, 1.5)", "distance_to_the_next_conduction_band_eV": 0.23, "hole_mass_mₑ": 9.6, "hole_masses_by_direction_mₑ": {"in the ab plane": 10, "along c": 8.4}, "hole_density_of_states_mass_mₑ": 24, "effective_density_of_valence_states_at_300_K_per_cm3": 2.9e+21, "valence_top_at": "near k = (0.58, −0.5, 0.33)", "distance_to_the_next_valence_band_eV": 0.0}, "structure": {"cell": {"a": 5.744, "c": 13.805}, "sites": [["Na", "6c", 0, 0, 0.3311], ["Ti", "3a", 0, 0, 0], ["O", "18f", -0.004, 0.2812, 0.9192], ["H", "18f", 0.0495, 0.772, 0.1476]], "relaxed_in": "r²SCAN+rVV10", "starting_structure": "a calculated one from the Open Quantum Materials Database"}, "ground_state": {"method": "r²SCAN+rVV10", "program": "dft", "energy_above_hull_meV_per_atom": 21, "magnetic_order": "none"}, "notes_on_the_results": {"notes": ["Electrons, whose edge lies at the zone-boundary point k = (0, 0, 1.5): 100 mₑ in the ab plane and 66 along c, with a harmonic mean of 86. Their density-of-states mass, with all bands and valleys, is 27.2 mₑ. At the edge's own wavevector, the next band lies 0.47 eV higher. Among the states within 0.1 eV of the edge, that vertical distance falls to about 0.23 eV.", "HSE06 puts the valence top at Γ, so the holes' masses may differ from these."], "on_the_method": {"known_error": "We have no test on bands as narrow as its electrons' and holes', whose masses depend strongly on the functional, and whose real carriers often hop as small polarons."}}, "run_times": {"this_property": ["r²SCAN+rVV10 single point with band energies, 5 runs (15 atoms, 4×4×4 k-mesh): from 3 s (bands at 74 k-points) to 11 s (bands at 320 k-points) on 16 vCPUs (Intel Xeon), summing to 30 s.", "r²SCAN+rVV10 single point with band energies (15 atoms, 4×4×4 k-mesh, bands at 1 k-point): 5 s on 4 vCPUs (Intel Xeon).", "BoltzTraP2, band interpolation and Boltzmann transport (15 atoms, 6 bands, 599 irreducible k-points): 9 s on 4 vCPUs (Intel Xeon).", "Together these used 8.9 vCPU-minutes."]}}